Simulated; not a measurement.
{"formula": "LaGe", "space_group": "Cmcm", "property": "optical response and colour of a metal", "method": {"name": "r²SCAN", "program": "dft", "known_error": "In our tests on 21 metals, its reflectance near 633 nm missed the measured one by 4 percentage points in the median, but by 19 to 28 in copper, TiN and AuAl₂, and in an earlier test by 38 in VN."}, "notes": ["The spectrum is that of independent particles, without local fields or spin–orbit coupling. The free electrons' damping isn't calculated, but taken as 0.1 eV. The transitions between bands are smeared by 0.1 eV, and their lifetimes, which would smooth peaks and dips, are left out.", "A reflectance is a flat surface's at normal incidence, and the colour is that of its mirror reflection in daylight. They and ε are means over polarisations. The film is free-standing and has that mean ε, and the sunlight is AM1.5G. The sphere is far smaller than the wavelength, and a value for a range is a mean over photon energy. The dip is the lowest clear local minimum from 390 to 750 nm, and its place is only rough.", "r²SCAN misplaces the f levels of La, so the transitions from or to them are unreliable.", "The lowest plasmon is taken as the first energy at which ε₁ rises through zero with an ε₂ under 2, or under 5 if that zero is sharp. The strongest peak of energy loss can lie far higher. Over 8 eV ε₁ often grazes zero, so the plasmon can be many eV wide, and another zero could have counted. Its energy hasn't been tested against measurement."], "values": {"unscreened_plasma_energy_of_free_electrons_eV": 2.94, "least_unscreened_plasma_energy_over_polarisations_eV": 2.48, "polarisation_of_plasmon_and_onset": "along b", "lowest_plasmon_eV": 13.2, "interband_onset_eV": null, "reflectance_percent": {"450 nm": 44, "550 nm": 42, "633 nm": 45, "650 nm": 45}, "permittivity_at_633_nm": {"ε1": 6.0, "ε2": 16}, "dip_in_reflectance": {"wavelength_nm": 490, "reflectance_percent": 42}, "interband_ε2": {"0.5 eV": 28, "0.75 eV": 24, "1 eV": 20, "1.25 eV": 17, "1.5 eV": 17, "2 eV": 16, "3 eV": 16, "5 eV": 9.0}, "colour_CIELAB": {"L*": 72, "a*": 3, "b*": 0, "C*": 3}, "sunlight_absorbed_by_an_opaque_piece_percent": 53, "daylight_through_a_10_nm_film_percent": 31, "width_of_hyperbolic_range_eV": 0.0, "absorption_of_a_small_sphere_in_water_um2_per_um3": {"400 to 700 nm": 12, "700 to 1350 nm": 6.1}, "mean_interband_ε2_from_800_to_2500_nm": 21}, "structure": {"cell": {"a": 4.582, "b": 13.891, "c": 6.772}, "sites": [["La", "4c", 0, 0.0466, 0.25], ["La", "4c", 0, 0.7737, 0.25], ["Ge", "8f", 0, 0.4004, 0.0568]], "relaxed_in": "r²SCAN", "starting_structure": "a measured one from the Crystallography Open Database"}, "ground_state": {"method": "r²SCAN", "program": "dft", "energy_above_hull_meV_per_atom": 0, "magnetic_order": "none"}, "notes_on_the_results": {"notes": ["The free electrons' plasma energy is 2.94 eV (2.5 along a, 3.2 along b and 3.1 along c). The plasmon is given for light polarised along b, where the crystal conducts best. That polarisation's ε₁ first rises through zero at 0.67 eV, but with an ε₂ of 25 that is too damped to count as a plasmon. The lowest zero that is sharp, or has little loss, is the plasmon at 13.20 eV.", "Up to 8 eV, the mean ε₂ of the transitions between bands has a local peak of 17 at 3.2 eV. For light polarised along b, the ε₂ of the transitions between bands is already over 1 at 0.3 eV, the lowest energy that is looked at, so no onset is given. A clear window, in which it stays under 1 just above the plasmon, is looked for only where the plasmon lies under 5 eV.", "At 633 nm, depending on the polarisation, it reflects 41% along a, 47% along b and 47% along c, a contrast of 6 points.", "The absorption of a small sphere of it in water has no strong, clear peak between 0.5 and 5 eV, but rises to 57 μm² per μm³ by 5 eV. The sphere's plasmon needs ε₁ near −3.5 and a small ε₂.", "From 3.31 eV to 3.79 eV, ε₁ is negative for one polarisation and positive for another, and that is the widest of several such stretches. But to count as hyperbolic it has to be larger in size than ε₂ in both, and no such range is 0.05 eV wide. Within that stretch it comes nearest at 3.64 eV, where ε is 2.2 + 15i along a, −2.1 + 15i along b and −2.4 + 15i along c."]}, "run_times": {"this_property": ["r²SCAN single point with independent-particle optics (8 atoms, 320 k-points, 108 empty bands): 86 min on 4 vCPUs (AMD EPYC)."]}}